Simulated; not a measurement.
{"capacitor": "A film of tetragonal (P4mm) PbZr₀.₅Ti₀.₅O₃ (001), 16 cation planes thick, ending in (Zr,Ti)O₂ below and PbO above, at the polar bulk's lattice, between Ir(001) electrodes", "model": "It's a periodic stack at 0 K, which starts as one domain with abrupt, coherent interfaces, though the search may move their outermost anions. One slab of the electrode joins the film's top to the next image's bottom, which shorts the capacitor. The cell's area is 31.8 Å², each plane has 2 of the film's cations, and the electrodes are strained onto it. The alloy is one ordered arrangement, with the same composition in every layer, so its gap can differ from a random alloy's. All but three planes at each face of the film move sideways as one, so in its middle the octahedra can't tilt, nor the film polarise in its plane. Each electrode is centred on the fourfold axis of a simple perovskite's cell, and the stack is held to whatever symmetry it has.", "method": "Plane-wave PAW DFT in VASP 6.6.1 at 520 eV, with 6 irreducible k-points, Gaussian smearing of 0.15 eV and no spin. For each face the learned potential PET-MAD proposed structures, from the registries that keep a simple perovskite's fourfold axis, at one orientation of the electrode. The whole stack's atoms and its third cell vector were then relaxed in r²SCAN+rVV10, with PET-MAD proposing the steps. Every other method is a single point on that structure. A barrier is the distance from the Fermi level to the film's band edge, extrapolated to its outermost cations along the straight line of the electrostatic potential at its middle's atoms, whose slope is the field. In a polar (001) fluorite that line is fitted with a tail from each face, which falls to 31% a plane, so its field is the one that the middle would have without the faces' distortions. r²SCAN+rVV10's edges are those of a crystal that repeats the film's middle, on a Γ-centred mesh and without spin–orbit coupling. Each other method's edges are those, moved by its difference from r²SCAN+rVV10 in the bulk. r²SCAN+rVV10, PBEsol, LDA and RPBE, whose gaps are too small, are each self-consistent in the whole stack, as is TASK, whose gap is wider. The values with HSE06's edges keep r²SCAN+rVV10's potential and Fermi level in the stack. HSE06's shift of the bulk's edges is calculated with the PAW file Pb_d, and everything else with Pb_d_GW. The polarisation is the Berry phase of the crystal that repeats the middle, and the displacement field adds the electrons' response to the film's field, by PBEsol's optical permittivity. A layer's offset is null where it lacks a fifth or more of the bulk's anions. A contact is a pair within 1.2 times the sum of its covalent radii, and isn't a bond where anions lie between two metals.", "known_errors": "These ideal interfaces miss our marks against measured ones, which are rough, oxidised and full of defects. Our 52 barriers with HSE06's edges are a mean of 0.6 eV (28%) off, counting three that we couldn't calculate as wholly wrong, and their changes between electrodes 0.47 eV (94%), with 71% of signs right. In GaN the Fermi level always came out too near the valence band, by up to 1.2 eV. In our own tests, HSE06 in the whole stack differed from its edges alone by a mean of 0.15 eV, and by up to 0.7 (25%). An electrode twice as thick moved two stacks' barriers by up to 0.07 eV (3%), and Quantum ESPRESSO matched VASP's PBEsol barriers to a mean of 0.01 eV (under 1%). The barriers' changes on switching also miss our mark. Eight are a mean of 0.7 eV (130%) from measured ones, which is worse than guessing no change. SrRuO₃'s screening length on BaTiO₃ is 2.1 and 3.4 times two measured ones. An electrode twice as thick moved two stacks' changes by 0.05 eV (14 and 10%). The four built-in voltages that we checked against measurements were a mean of 1.3 V (about 190%) off, and two had the wrong sign. These energies have no measured values to be checked against. Faces of nearly the same energy can have very different barriers, and the search can miss a lower one. Between HfO₂, Hf₀.₅Zr₀.₅O₂ and ZrO₂ on one electrode, beyond the usual shift between those films, 30% of the barriers differed by over 0.25 eV (14% of their mean), and the worst by 2.5 eV, which can reverse the change on switching. So such a difference may come from the face that was found, and not from the film or electrode.", "numerical_checks": {"polarised_upwards": "The relaxation took 7 DFT points, and left a largest force of 0.033 eV/Å. A single point with spin ended with no moment over 0.05 µB. A finer k-mesh moves PBEsol's barriers by up to 0.010 eV (0.4% of its gap), and the voltage across the film from 0.213 to 0.204 V (by 4%).", "polarised_downwards": "The relaxation took 9 DFT points, and left a largest force of 0.021 eV/Å. A single point with spin ended with no moment over 0.05 µB. A finer k-mesh moves PBEsol's barriers by up to 0.007 eV (0.3% of its gap), and the voltage across the film from 1.162 to 1.155 V (by 1%)."}, "doubts": ["Some of these results are doubtful; see the notes after them."], "the_film's_bulk": {"lattice": "stress-free", "atoms_in_its_cell": 10, "that_cell's_r²SCAN+rVV10_edges_A": [5.64, 5.64, 4.257], "angles_deg": [90.0, 90.0, 90.0], "gaps_eV": {"r²SCAN+rVV10": 2.8, "PBEsol": 2.39, "LDA": 2.34, "RPBE": 2.49, "TASK": 3.41, "HSE06": 3.51}, "the_polar_phase's_r²SCAN+rVV10_polarisation_across_the_film_uC_per_cm2": 84.5, "its_PBEsol_optical_permittivity": 6.25}, "the_electrodes": {"crystal": "fcc Ir", "face": "Ir(001)", "r²SCAN+rVV10_bulk_a_b_c_A": [3.847, 3.847, 3.847], "principal_strains_to_fit_the_film_percent": [3.7, 3.7], "atomic_planes": 5, "atoms_in_its_first_plane": {"Ir": 4}}, "on_switching": {"about": "Each electrode starts from one registry in both polarities, but this stack has no rotation axis to hold it, so its faces can slide and distort as they relax. The effective screening length is ε₀ times the barrier's change over the displacement field's, and is negative where that bonding outweighs the imperfect screening.", "the_bottom_electrode": {"electron_barrier_with_the_polarisation_pointing_away_less_towards_it_eV": {"r²SCAN+rVV10": 0.98, "PBEsol": 0.88, "LDA": 0.87, "RPBE": 0.91, "TASK": 1.11, "the_methods_agree_in_sign": "yes", "PBEsol_on_a_finer_k-mesh": 0.88}, "r²SCAN+rVV10_effective_screening_length_A": 0.054}, "the_top_electrode": {"electron_barrier_with_the_polarisation_pointing_away_less_towards_it_eV": {"r²SCAN+rVV10": 0.04, "PBEsol": 0.07, "LDA": 0.1, "RPBE": 0.08, "TASK": 0.08, "the_methods_agree_in_sign": "too close to tell", "PBEsol_on_a_finer_k-mesh": 0.07}, "r²SCAN+rVV10_effective_screening_length_A": 0.002}, "built-in_voltage_as_the_top's_electron_barrier_less_the_bottom's_interpolated_to_no_displacement_field_V": {"r²SCAN+rVV10": 0.77, "PBEsol": 0.73, "LDA": 0.72, "RPBE": 0.73, "TASK": 0.83, "the_methods_agree_in_sign": "yes"}, "mean_of_the_two_electron_barriers_upwards_less_downwards_eV": {"r²SCAN+rVV10": 0.47, "PBEsol": 0.4, "LDA": 0.39, "RPBE": 0.42, "TASK": 0.52, "the_methods_agree_in_sign": "yes"}, "energy_polarised_upwards_less_downwards_J_per_m2": {"r²SCAN+rVV10": -0.92, "PBEsol": -0.81, "LDA": -0.57, "RPBE": -1.56, "the_methods_agree_in_sign": "yes", "PBEsol_on_a_finer_k-mesh": -0.84}, "r²SCAN+rVV10_voltage_on_the_top_electrode_that_would_make_both_equally_stable_to_first_order_V": 0.58}, "polarised_upwards": {"outcome": "It stays polar, with 102% of the bulk's polarisation across its middle.", "between_the_outermost_cation_planes_A": 32.22, "barriers_at_the_bottom_and_top_eV": {"HSE06's edges on r²SCAN+rVV10's line-up": {"for_electrons": [1.53, 1.75], "for_holes": [1.98, 1.76]}, "r²SCAN+rVV10": {"for_electrons": [1.23, 1.45], "for_holes": [1.57, 1.35]}, "PBEsol": {"for_electrons": [0.97, 1.18], "for_holes": [1.42, 1.21]}, "LDA": {"for_electrons": [0.92, 1.11], "for_holes": [1.41, 1.22]}, "RPBE": {"for_electrons": [1.03, 1.22], "for_holes": [1.46, 1.27]}, "TASK": {"for_electrons": [1.5, 1.68], "for_holes": [1.9, 1.72]}, "PBEsol_on_a_finer_k-mesh": {"for_electrons": [0.97, 1.17], "for_holes": [1.42, 1.21]}}, "upward_field_in_the_film_MV_per_cm": {"r²SCAN+rVV10": 0.7, "PBEsol": 0.7, "LDA": 0.6, "RPBE": 0.6, "TASK": 0.6}, "r²SCAN+rVV10_in_the_middle": {"upward_polarisation_of_its_structure_at_no_field_uC_per_cm2": 86.2, "upward_displacement_field_uC_per_cm2": 86.6, "strain_across_the_film_percent": 0.3}, "r²SCAN+rVV10_cation_planes_from_the_bottom": {"height_A": [0.0, 2.34, 4.25, 6.61, 8.52, 10.88, 12.79, 15.15, 17.06, 19.41, 21.32, 23.68, 25.59, 27.93, 29.84, 32.22], "cations'_offset_above_their_layer's_anions_A": [0.31, 0.48, 0.37, 0.5, 0.37, 0.5, 0.37, 0.5, 0.37, 0.49, 0.37, 0.49, 0.37, 0.48, 0.37, 0.53], "that_offset_in_the_bulk_A": [0.36, 0.48, 0.36, 0.48, 0.36, 0.48, 0.36, 0.48, 0.36, 0.48, 0.36, 0.48, 0.36, 0.48, 0.36, 0.48], "states_at_the_Fermi_level_per_eV_and_cation": [0.071, 0.0028, 0.00078, 0.0001, 1.8e-05, 6.7e-06, 9e-07, 1e-06, 2e-06, 7.9e-06, 3e-05, 0.00011, 0.00083, 0.0026, 0.019, 0.12], "cations'_mean_Bader_charge_e": [2.37, 1.4, 2.45, 1.4, 2.45, 1.4, 2.45, 1.4, 2.45, 1.4, 2.45, 1.4, 2.45, 1.4, 2.46, 1.06]}, "r²SCAN+rVV10_interfaces": {"bottom": {"outermost_cations_to_the_electrode's_first_plane_A": 2.35, "that_plane's_buckling_A": 0.0, "outermost_non-metals'_heights_beyond_those_cations_A": {"O": [0.31, 0.31, 0.31, 0.32]}, "contacts_from_the_film_to_the_electrode": [{"pair": "O–Ir", "per_nm2": 12.6, "shortest_and_mean_A": [2.03, 2.03]}, {"pair": "Zr–Ir", "per_nm2": 12.6, "shortest_and_mean_A": [3.03, 3.04]}, {"pair": "Ti–Ir", "per_nm2": 12.6, "shortest_and_mean_A": [3.12, 3.13]}], "Bader_charge_of_the_electrode's_nearer_half_e_per_nm2": 1.77, "outermost_non-metals'_mean_Bader_charges_e": {"O": -1.14}, "search": "Of 8 structures relaxed on PET-MAD, no other was distinct and low enough to try in DFT."}, "top": {"outermost_cations_to_the_electrode's_first_plane_A": 2.68, "that_plane's_buckling_A": 0.06, "outermost_non-metals'_heights_beyond_those_cations_A": {"O": [-0.61, -0.45]}, "contacts_from_the_film_to_the_electrode": [{"pair": "Pb–Ir", "per_nm2": 6.3, "shortest_and_mean_A": [2.71, 2.71]}], "Bader_charge_of_the_electrode's_nearer_half_e_per_nm2": -1.61, "outermost_non-metals'_mean_Bader_charges_e": {"O": -1.2}, "search": "Of 8 structures relaxed on PET-MAD, no other was distinct and low enough to try in DFT."}}, "r²SCAN+rVV10_structure": {"formula": "Ti8O48Zr8Pb16Ir20", "cell_A": [[5.64, 0.0, 0.0], [0.0, 5.64, 0.0], [1.41, 1.41, 44.591]], "only_these_atoms_are_printed": "those from 0.7 Å inside the outermost cations' planes to 3.7 Å outside", "atoms_x_y_z_A": "Ir 1.41 4.23 -2.35; Ir 4.24 4.23 -2.35; Ir 4.24 1.42 -2.35; Ir 1.41 1.42 -2.35; O 1.35 4.17 -0.32; O 1.36 1.47 -0.31; O 4.29 1.47 -0.31; O 4.29 4.18 -0.31; Zr 2.82 0.00 -0.07; Ti 0.00 2.82 0.07; O 5.40 2.58 31.61; O 3.17 0.35 31.77; Pb 5.52 0.12 32.22; Pb 2.94 2.70 32.22; Ir 2.83 0.01 34.87; Ir 5.64 2.82 34.88; Ir 5.63 0.01 34.93; Ir 2.83 2.81 34.93"}}, "polarised_downwards": {"outcome": "It stays polar, with 88% of the bulk's polarisation across its middle.", "between_the_outermost_cation_planes_A": 31.34, "barriers_at_the_bottom_and_top_eV": {"HSE06's edges on r²SCAN+rVV10's line-up": {"for_electrons": [0.56, 1.79], "for_holes": [2.97, 1.74]}, "r²SCAN+rVV10": {"for_electrons": [0.25, 1.48], "for_holes": [2.57, 1.33]}, "PBEsol": {"for_electrons": [0.09, 1.25], "for_holes": [2.31, 1.15]}, "LDA": {"for_electrons": [0.05, 1.21], "for_holes": [2.3, 1.14]}, "RPBE": {"for_electrons": [0.12, 1.3], "for_holes": [2.39, 1.21]}, "TASK": {"for_electrons": [0.39, 1.77], "for_holes": [3.03, 1.66]}, "PBEsol_on_a_finer_k-mesh": {"for_electrons": [0.09, 1.25], "for_holes": [2.31, 1.16]}}, "upward_field_in_the_film_MV_per_cm": {"r²SCAN+rVV10": 3.9, "PBEsol": 3.7, "LDA": 3.7, "RPBE": 3.8, "TASK": 4.4}, "r²SCAN+rVV10_in_the_middle": {"upward_polarisation_of_its_structure_at_no_field_uC_per_cm2": -74.8, "upward_displacement_field_uC_per_cm2": -72.6, "strain_across_the_film_percent": -0.9}, "r²SCAN+rVV10_cation_planes_from_the_bottom": {"height_A": [0.0, 1.94, 4.2, 6.12, 8.42, 10.33, 12.64, 14.55, 16.86, 18.77, 21.08, 22.99, 25.29, 27.2, 29.49, 31.34], "cations'_offset_above_their_layer's_anions_A": [-0.37, -0.37, -0.31, -0.41, -0.31, -0.41, -0.31, -0.41, -0.31, -0.42, -0.31, -0.41, -0.31, -0.41, -0.29, -0.53], "that_offset_in_the_bulk_A": [-0.36, -0.48, -0.36, -0.48, -0.36, -0.48, -0.36, -0.48, -0.36, -0.48, -0.36, -0.48, -0.36, -0.48, -0.36, -0.48], "states_at_the_Fermi_level_per_eV_and_cation": [0.12, 0.025, 0.0069, 0.0007, 0.00021, 3e-05, 1.1e-05, 5.7e-06, 2.5e-06, 4.3e-05, 3e-05, 0.0005, 0.00081, 0.0083, 0.031, 0.21], "cations'_mean_Bader_charge_e": [2.19, 1.4, 2.46, 1.4, 2.46, 1.4, 2.46, 1.4, 2.46, 1.4, 2.46, 1.4, 2.46, 1.4, 2.45, 1.36]}, "r²SCAN+rVV10_interfaces": {"bottom": {"outermost_cations_to_the_electrode's_first_plane_A": 1.99, "that_plane's_buckling_A": 0.19, "outermost_non-metals'_heights_beyond_those_cations_A": {"O": [-0.81, -0.25, -0.25, -0.16]}, "contacts_from_the_film_to_the_electrode": [{"pair": "O–Ir", "per_nm2": 9.4, "shortest_and_mean_A": [2.1, 2.16]}, {"pair": "Ti–Ir", "per_nm2": 12.6, "shortest_and_mean_A": [2.71, 2.78]}, {"pair": "Zr–Ir", "per_nm2": 12.6, "shortest_and_mean_A": [2.83, 2.86]}], "Bader_charge_of_the_electrode's_nearer_half_e_per_nm2": -1.56, "outermost_non-metals'_mean_Bader_charges_e": {"O": -1.21}, "search": "Of 8 structures relaxed on PET-MAD, no other was distinct and low enough to try in DFT."}, "top": {"outermost_cations_to_the_electrode's_first_plane_A": 2.6, "that_plane's_buckling_A": 0.19, "outermost_non-metals'_heights_beyond_those_cations_A": {"O": [0.47, 0.6]}, "contacts_from_the_film_to_the_electrode": [{"pair": "O–Ir", "per_nm2": 6.3, "shortest_and_mean_A": [1.92, 1.98]}, {"pair": "Pb–Ir", "per_nm2": 6.3, "shortest_and_mean_A": [2.7, 2.7]}], "Bader_charge_of_the_electrode's_nearer_half_e_per_nm2": 1.13, "outermost_non-metals'_mean_Bader_charges_e": {"O": -1.1}, "search": "Of 8 structures relaxed on PET-MAD, no other was distinct and low enough to try in DFT."}}, "r²SCAN+rVV10_structure": {"formula": "O48Pb16Ti8Zr8Ir20", "cell_A": [[5.64, 0.0, 0.0], [0.0, 5.64, 0.0], [1.41, 1.41, 43.313]], "only_these_atoms_are_printed": "those from 0.7 Å inside the outermost cations' planes to 3.7 Å outside", "atoms_x_y_z_A": "Ir 4.28 1.46 -2.12; Ir 1.40 4.22 -1.94; Ir 4.28 4.22 -1.94; Ir 1.40 1.46 -1.94; Ti 5.48 2.66 -0.02; Zr 2.89 0.08 0.02; O 1.35 4.17 0.16; O 4.28 4.16 0.25; O 1.35 1.46 0.25; Pb 5.62 5.54 31.34; Pb 2.72 2.80 31.34; O 2.79 5.61 31.81; O 0.11 2.93 31.93; Ir 2.83 0.01 33.84; Ir 0.04 2.86 33.85; Ir 0.03 0.02 34.03; Ir 2.84 2.85 34.03"}}, "notes_on_the_results": {"doubts": ["With the film polarised downwards, in r²SCAN+rVV10 a band edge at a face is within 0.3 eV of the Fermi level or past it, so carriers may spill into the film and screen it more than they would with the true gap."]}, "run_times": ["r²SCAN+rVV10 relaxation of the film's bulk crystal in VASP (10 atoms): 1,257 s on 32 vCPUs (AMD EPYC).", "r²SCAN+rVV10, PBEsol, LDA, RPBE, TASK band edges of the film's bulk crystal in VASP (10 atoms): 85 s on 32 vCPUs (Intel Xeon).", "r²SCAN+rVV10, HSE06 band edges of the film's bulk crystal in VASP (10 atoms): 693 s on 32 vCPUs (Intel Xeon).", "r²SCAN+rVV10 Berry phases and PBEsol optical permittivity of the film's bulk crystal in VASP (10 atoms): 936 s on 32 vCPUs (AMD EPYC).", "r²SCAN+rVV10 relaxation of an electrode's bulk crystal in VASP (4 atoms): 359 s on 16 vCPUs (AMD EPYC).", "search for an interface's structure with the learned potential PET-MAD, 4 runs (54 to 56 atoms): 31 to 34 s each on 8 vCPUs (AMD EPYC).", "first relaxation of a capacitor with the learned potential PET-MAD, 2 runs (100 atoms): 25 to 33 s each on 8 vCPUs (AMD EPYC).", "r²SCAN+rVV10 relaxation of a capacitor in VASP, with steps from PET-MAD, 4 runs (100 atoms): 3,540 to 7,094 s each on 32 vCPUs (AMD EPYC, Intel Xeon).", "r²SCAN+rVV10 single point of a capacitor in VASP, with Bader charges by critic2, 2 runs (100 atoms): 1,787 to 1,912 s each on 32 vCPUs (AMD EPYC).", "PBEsol, LDA, RPBE single points of a capacitor in VASP, 2 runs (100 atoms): 1,724 to 2,013 s each on 32 vCPUs (AMD EPYC).", "PBEsol single point of a capacitor in VASP, 2 runs (100 atoms): 1,564 to 1,837 s each on 32 vCPUs (AMD EPYC, Intel Xeon).", "r²SCAN+rVV10 single point of a capacitor with spin in VASP, 2 runs (100 atoms): 3,987 to 4,077 s each on 32 vCPUs (AMD EPYC, Intel Xeon).", "TASK single point of a capacitor in VASP, 2 runs (100 atoms): 1,627 to 1,646 s each on 32 vCPUs (AMD EPYC, Intel Xeon).", "r²SCAN+rVV10 band edges and Berry phase of a crystal that repeats the film's middle in VASP, 2 runs (10 atoms): 83 to 93 s each on 32 vCPUs (Intel Xeon)."]}